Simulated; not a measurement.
{"formula": "Fe4GaGe3", "space_group": "R3", "property": "relaxed structure and formation energy", "method": {"name": "r²SCAN", "program": "dft", "known_error": "On magnetic metals in our tests, it missed measured formation enthalpies by 0.08 eV per atom and volumes by 2% on average. Its competing phases and elements may have used one too. Put on one zero, their energies agreed within 0.13 meV per atom in nine of ten, but about one magnetic run in fifty ended in another state."}, "notes": ["A learned potential took the relaxation's first steps, and DFT finished it. No distortion of lower symmetry was looked for, except any that an order of spins or orbitals brings, so the crystal may be unstable against one.", "The hull is built from a list of measured and predicted phases of these elements, in the same method. Most of those were relaxed by a learned potential and then loosely by DFT, which in a few left the potential's cell as it was.", "In our tests the cohesive energies of 22 transition metals missed by 0.4 eV per atom on average, and a compound carries its elements' errors in proportion.", "The states at the Fermi level are averaged over about 0.1 eV.", "A label such as Fe1 counts that element's sites, in the structure's order.", "The formation energy is relative to ferromagnetic bcc Fe, α-Ga and diamond Ge.", "Our list of phases has no other structure of this formula, so none was compared.", "r²SCAN puts the magnetic metals Cr, Fe and Co too low in energy beside many of their compounds, so one that has been made can seem unstable, most of all where that element is among its competing phases. In our tests, the formation energies of CoSb, Co₂P, Zr₂Co, HfCo₂, FeGe, FeSi and Cr₃Si lay about 0.1 to 0.2 eV per atom above measured ones, but those of Pt's alloys with Cr or Fe (CrPt₃, FePt, FePt₃ and Fe₃Pt) lay about as far below.", "r²SCAN can give a metal moments that are too large, or that the real one lacks, and can choose the wrong order."], "values": {"formation_energy_eV_per_atom": 0.067, "energy_above_hull_meV_per_atom": 143, "cohesive_energy_eV_per_atom": 4.08, "band_gap_eV": 0.0, "states_at_fermi_level_per_eV_per_atom": 0.45, "unenhanced_sommerfeld_coefficient_mJ_per_K2_per_mol_of_atoms": 1.07, "density_g_per_cm3": 8.15, "volume_Å3_per_atom": 13.02, "magnetic_order": "ferromagnetic", "kind_of_order_is_decided_in_this_method": true, "net_moment_μB_per_formula_unit": 7.7, "dimensions_of_bonding": 3, "is_polar": true, "nearest_neighbours_Å": {"Fe–Ge": 2.35, "Fe–Ga": 2.45}, "neighbours": {"Fe1": "6 Ge (3 at 2.44 and 3 at 2.59 Å), 1 Ga at 2.45 Å and 3 Fe at 2.82 Å", "Fe2": "5 Ge at 2.35 to 2.67 Å, 2 Ga at 2.53 and 2.66 Å and 6 Fe at 2.72 to 3.03 Å", "Ga": "7 Fe (1 at 2.45, 3 at 2.53 and 3 at 2.66 Å) and 6 Ge (3 at 2.81 and 3 at 2.93 Å)", "Ge": "7 Fe at 2.35 to 2.67 Å and 2 Ga at 2.81 and 2.93 Å"}, "shortest_distances_of_other_pairs_Å": {"Ge–Ge": 2.95}, "lowest_mixture_of_other_formulas": [{"formula": "Fe3Ga", "space_group": "Pm-3m", "share_of_atoms": 0.333, "formation_energy_eV_per_atom": -0.126, "structure_is_from": "the Materials Project"}, {"formula": "Fe6GaGe", "space_group": "P4/mmm", "share_of_atoms": 0.333, "formation_energy_eV_per_atom": -0.102, "structure_is_by_analogy": true}, {"formula": "Ge", "share_of_atoms": 0.333}], "energy_above_that_mixture_meV_per_atom": 143}, "structure": {"cell": {"a": 6.576, "c": 8.342}, "sites": [["Fe", "3a", 0, 0, 0], ["Fe", "9b", 0.0066, 0.2417, 0.4684], ["Ga", "3a", 0, 0, 0.706], ["Ge", "9b", 0.1006, 0.7128, 0.901]], "relaxed_in": "r²SCAN", "before_relaxation": {"source": "a guess, made by putting other elements into another crystal's structure, and relaxing or resizing it with learned potentials", "space_group": "R3", "cell": {"a": 6.602, "c": 8.239}, "sites": [["Fe", "3a", 0, 0, 0], ["Fe", "9b", 0.0105, 0.2478, 0.4769], ["Ga", "3a", 0, 0, 0.7091], ["Ge", "9b", 0.1001, 0.7101, 0.9075]]}}, "notes_on_the_results": {"notes": ["The relaxed crystal is itself among the listed phases, one built by analogy with a form of Co₄GaGe₃."]}, "run_times": {"relaxation_and_ground_state": ["The learned potential PET-OMat, first guess at the structure, which DFT may not use (8 atoms): 8 s on 4 vCPUs (Intel Xeon).", "r²SCAN single point, 5 runs (8 atoms): from 11 s (432 k-points, light settings) to 24 s (432 k-points, spin-polarised, light settings) on 4 vCPUs (AMD EPYC), summing to 89 s.", "r²SCAN single point, 14 runs (spin-polarised): from 9 s (16 atoms, 6×6×6 k-mesh, light settings) to 68 s (16 atoms, 432 k-points) on 16 vCPUs (AMD EPYC), summing to 6.9 min.", "r²SCAN relaxation, 3 runs (spin-polarised): from 33 s (8 atoms, 432 k-points, 6 steps) to 96 s (8 atoms, 432 k-points, 12 steps) on 16 vCPUs (AMD EPYC), summing to 3.4 min.", "r²SCAN single point (8 atoms, 432 k-points, spin-polarised, light settings): 61 s on 4 vCPUs (AMD EPYC).", "r²SCAN single point with band energies (8 atoms, 864 k-points, bands at 342 k-points, spin-polarised): 37 s on 16 vCPUs (AMD EPYC).", "Together these used 3.1 vCPU-hours."]}}